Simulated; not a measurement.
{"subject": "A step of wet etching: the Si–N bond of Si(OSiH₃)₂(OH)–NHSiH₃, attacked in water by water, with 3 further water molecules", "context": "The cluster is a free molecule that stands for one site of silicon oxynitride, with no lattice to hold it. The etchant is met in rinses and every aqueous bath. Clusters and etchants are crossed systematically, so this needn't be a workable etch, and one step's rate isn't a film's etch rate.", "cluster_smiles": "O[Si:1](O[SiH3])(O[SiH3])[NH:2][SiH3]", "etchant_smiles": "[OH2:3]", "numbered_atoms": "1 is the centre, 2 leaves it, and 3 or an atom like it attacks. Protons on N, O, S and halogens are free to move, so the names are of the starting forms.", "total_charge": 0, "method": {"search": "A learned potential (OrbMol-v2), with a correction for the solvent that we fitted to DFT, searched at random for the complexes, intermediates and saddles, with protons passing directly or by way of the other molecules. It kept only paths on which the named etchant breaks the named bond, though a water may bind the centre too, and which leave the cluster's other bonds whole. So an attack by another of the molecules, on another bond or on a capping group may be faster. Most of that search ran on a quicker network that we taught to copy the potential, which then refined the lowest. All structures are closed shells, so no path by way of radicals, or of the solid's own electrons and holes, was searched.", "structures_and_vibrations": "B3LYP-D4 in PySCF, in a C-PCM continuum of water with SMD's radii (but at least 2 Å for metals), then converged the lowest candidates, followed each saddle downhill to both its ends by relaxations in short steps, and gave the vibrations, by differences of its forces. Its basis is def2-SVP on H to F, and def2-TZVP on heavier atoms without the main groups' f functions, with diffuse functions on N, chalcogens and halogens. Every structure, vibration and energy here is from DFT or beyond. ", "energies": "Final energies are single points by PySCF, in the def2-TZVPD basis with density fitting, in SMD's continuum of water at 25 °C, with SMD18's radii for Br and I and at least 2 Å for each metal. Elements past Kr have def2's scalar-relativistic core potentials, and there is no other relativity, no spin–orbit coupling and no counterpoise correction. The second continuum is C-PCM, with 1.2 times the van der Waals radii (1.32 Å for H, and at least 2.4 Å for metals) and no surface tensions. The values in a vacuum are on the same structures. There most ions with two or more negative charges don't bind their last electrons, which only the basis holds in. CCSD(T) is a composite estimate of its basis limit in a vacuum, with ωB97M-V's solvation energy added: Hartree–Fock in quadruple zeta, MP2's correlation extrapolated from triple and quadruple zeta (both by PySCF), and Psi4's DLPNO-CCSD(T) less its local MP2 in triple zeta, with its normal cut-offs, but for a tight one on pairs and looser ones on triples. The bases are jun-cc-pV(n+d)Z for H, B to F and Al to Cl, cc-pwCVnZ for the d block, and aug-cc-pwCVnZ less its highest diffuse shell for the heavier p block, with core potentials from Cu on. The d block's outer cores and the heavier p block's d shells are correlated, and other cores are frozen. On 14 small reactions of ours, the local approximation was 0.014 eV (0.6% of their mean size) from canonical CCSD(T) on average, and at most 0.04 eV (3%), and bound every complex a little too weakly.", "charges_and_bond_orders": "Charges, Wiberg's bond orders (both in intrinsic atomic orbitals) and frontier levels are ωB97M-V's in SMD. Atoms are numbered by their lines in that point's own structure, and angles are in degrees.", "free_energies": "A free energy adds to each method's energy the zero-point and thermal terms of a rigid rotor and harmonic oscillator, with Grimme's free-rotor entropy for soft modes, at 1 mol/L. Each state is the lowest arrangement that was found for it, with no symmetry number or entropy of conformers, so values are for one bond. Changes of conformer and of hydrogen bonds, the moves of protons away from an intermediate's centre or within the reactants' and products' complexes, and a metal's uptake of water are all taken to be fast.", "barriers_and_rates": "The barrier is the largest rise in free energy along the path, from the separate reactants, their complex, or any intermediate that is reached before that rise's top. B3LYP-D4, with estimated thermal terms, judges which minima off the path are so reached. But where such a minimum seemed deep enough to raise the barrier, and its way in lay within about 30 kJ/mol of that top, ωB97M-V at 25 °C settles it for all methods. Every method's barrier is along the path that is lowest by ωB97M-V, which needn't be its own lowest. Rates are Eyring's, with no tunnelling or recrossing. The continuum is that of pure water at 25 °C at every temperature, which is a rough stand-in for a hot or concentrated bath, and its own entropy is counted in the energy. Bringing molecules together costs a gas's entropy here, so a barrier from the separate reactants probably grows too fast with temperature, by roughly 15 kJ/mol in 100 K, and these rates give no reliable activation energy."}, "known_errors": "These calculations missed their check against measurements, in every method. On 31 measured rates of molecules in water, ωB97M-V's barriers are 13 kJ/mol (17%) off on average, which is over a hundredfold in rate. It orders 49 of 53 clearly different pairs of molecules' rates rightly, but its differences are about as far off as the measured ones are large. Against 19 etch rates of Si, Ge and their compounds, each taken as one site's barrier, it's 27 kJ/mol (30%) off, and orders only 16 of 21 clear pairs rightly, so it doesn't predict selectivities. Its 22 activation energies are 30 kJ/mol (51%) too low on average. No molecule tested an oxidation, fluoride's attack on Si, or any bond of Si or Ge but Si–O, and nothing tested HfO₂, ZrO₂, a low-k film or any III–V compound but AlN. For Si–N bonds, ωB97M-V's barriers are 38 kJ/mol (40%) too low on average against six etch rates of silicon nitride, and they wrongly make it faster than silica in dilute HF. In our own tests, three new searches in place of the one, with an earlier and less thorough way of following them up, moved 102 barriers by 4 kJ/mol (6%) on average, 13 of them by over 10, and by at most 26. Converging and vibrating the structures again in a triple-zeta basis on every atom moved 21 smaller cases' barriers by 1.2 kJ/mol (1.4%) on average, and by at most 4. The forces leave out the grid's response. Adding it, on a finer grid, moved 34 structures' free energies by 0.3 kJ/mol on average (0.4% of a typical barrier), and by at most 3.", "separate_reactants": {"about": "The zero of every level is the cluster alone at 1 mol/L, and the etchant together with its waters at 13.8 mol/L, which is pure water's 55.3 shared among such clusters, each in the continuum.", "cluster": {"centre": "Si2", "centre's_charge": 1.91, "centre's_neighbours": [{"atoms": "Si2–N3", "group": "NH(Si), which leaves", "length_ang": 1.701, "bond_order": 0.78, "charge": -1.21, "hydrogen_bonds_accepted": 0}, {"atoms": "Si2–O1", "group": "OH", "length_ang": 1.638, "bond_order": 0.76, "charge": -0.9, "hydrogen_bonds_accepted": 0, "angle_from_the_leaving_atom": 113}, {"atoms": "Si2–O5", "group": "O(Si)", "length_ang": 1.63, "bond_order": 0.71, "charge": -1.02, "hydrogen_bonds_accepted": 0, "angle_from_the_leaving_atom": 105}, {"atoms": "Si2–O7", "group": "O(Si)", "length_ang": 1.63, "bond_order": 0.72, "charge": -1.02, "hydrogen_bonds_accepted": 0, "angle_from_the_leaving_atom": 114}], "highest_filled_eV": -9.947, "lowest_empty_eV": 0.745}, "etchant_with_its_waters": {"molecules": "4 H₂O", "highest_filled_eV": -11.552}}, "mechanism": "associative: the centre takes a new group, and the bond breaks afterwards", "lowest_path_found": [{"point": "the reactants' complex", "molecules": "Si₄H₁₁NO₃ + 4 H₂O", "free_energy_at_25_C_kJ_per_mol": {"ωB97M-V": 11.5, "PBE0-D3(BJ)": 7.6, "r²SCAN-D4": 7.1, "LC-ωPBE-D3(BJ)": 11.6, "ωB97M-V in C-PCM": 10.5}, "energy_without_thermal_terms_by_ωB97M-V_kJ_per_mol": -34.2, "centre": "Si2", "centre's_charge": 1.89, "centre's_neighbours": [{"atoms": "Si2–N7", "group": "NH(Si), which leaves", "length_ang": 1.701, "bond_order": 0.78, "charge": -1.21, "hydrogen_bonds_accepted": 0}, {"atoms": "Si2–O1", "group": "OH", "length_ang": 1.636, "bond_order": 0.76, "charge": -0.9, "hydrogen_bonds_accepted": 1, "angle_from_the_leaving_atom": 113}, {"atoms": "Si2–O3", "group": "O(Si)", "length_ang": 1.63, "bond_order": 0.72, "charge": -1.01, "hydrogen_bonds_accepted": 0, "angle_from_the_leaving_atom": 106}, {"atoms": "Si2–O5", "group": "O(Si)", "length_ang": 1.634, "bond_order": 0.71, "charge": -1.01, "hydrogen_bonds_accepted": 0, "angle_from_the_leaving_atom": 113}]}, {"point": "saddle 1", "what": "Between the two ends of its descents, Si2–O12 forms.", "unstable_mode_per_cm": "92i", "that_mode_mostly_changes": ["Si2–O12"], "free_energy_at_25_C_kJ_per_mol": {"ωB97M-V": 48.6, "PBE0-D3(BJ)": 53.1, "r²SCAN-D4": 48.5, "LC-ωPBE-D3(BJ)": 51.3, "ωB97M-V in C-PCM": 52.6}, "energy_without_thermal_terms_by_ωB97M-V_kJ_per_mol": -7.7, "centre": "Si2", "centre's_charge": 1.84, "centre's_neighbours": [{"atoms": "Si2–N7", "group": "NH(Si), which leaves", "length_ang": 1.727, "bond_order": 0.75, "charge": -1.17, "hydrogen_bonds_accepted": 1}, {"atoms": "Si2–O1", "group": "OH", "length_ang": 1.653, "bond_order": 0.74, "charge": -0.89, "hydrogen_bonds_accepted": 0, "angle_from_the_leaving_atom": 120}, {"atoms": "Si2–O3", "group": "O(Si)", "length_ang": 1.682, "bond_order": 0.61, "charge": -1.02, "hydrogen_bonds_accepted": 0, "angle_from_the_leaving_atom": 97}, {"atoms": "Si2–O5", "group": "O(Si)", "length_ang": 1.648, "bond_order": 0.69, "charge": -1.01, "hydrogen_bonds_accepted": 0, "angle_from_the_leaving_atom": 118}, {"atoms": "Si2–O12", "group": "OH₂", "length_ang": 2.272, "bond_order": 0.23, "charge": -0.75, "hydrogen_bonds_accepted": 0, "angle_from_the_leaving_atom": 82}]}, {"point": "intermediate 1", "what": "an adduct", "molecules": "Si₄H₁₃NO₄ + 3 H₂O", "free_energy_at_25_C_kJ_per_mol": {"ωB97M-V": 47.8, "PBE0-D3(BJ)": 51.2, "r²SCAN-D4": 45.9, "LC-ωPBE-D3(BJ)": 48.8, "ωB97M-V in C-PCM": 52.7}, "energy_without_thermal_terms_by_ωB97M-V_kJ_per_mol": -11.7, "centre": "Si2", "centre's_charge": 1.82, "centre's_neighbours": [{"atoms": "Si2–N7", "group": "NH(Si), which leaves", "length_ang": 1.738, "bond_order": 0.73, "charge": -1.17, "hydrogen_bonds_accepted": 1}, {"atoms": "Si2–O1", "group": "OH", "length_ang": 1.668, "bond_order": 0.72, "charge": -0.9, "hydrogen_bonds_accepted": 0, "angle_from_the_leaving_atom": 121}, {"atoms": "Si2–O3", "group": "O(Si)", "length_ang": 1.714, "bond_order": 0.57, "charge": -1.02, "hydrogen_bonds_accepted": 0, "angle_from_the_leaving_atom": 93}, {"atoms": "Si2–O5", "group": "O(Si)", "length_ang": 1.661, "bond_order": 0.68, "charge": -1.02, "hydrogen_bonds_accepted": 0, "angle_from_the_leaving_atom": 120}, {"atoms": "Si2–O12", "group": "OH₂", "length_ang": 2.023, "bond_order": 0.34, "charge": -0.72, "hydrogen_bonds_accepted": 0, "angle_from_the_leaving_atom": 85}], "imaginary_modes_counted_as_real_per_cm": ["72i"]}, {"point": "saddle 2", "what": "Between the two ends of its descents, H31 moves from O1 to O11.", "unstable_mode_per_cm": "497i", "that_mode_mostly_changes": ["O11–H31", "O1–H31"], "free_energy_at_25_C_kJ_per_mol": {"ωB97M-V": 78.7, "PBE0-D3(BJ)": 74.6, "r²SCAN-D4": 65.3, "LC-ωPBE-D3(BJ)": 75.5, "ωB97M-V in C-PCM": 85.5}, "energy_without_thermal_terms_by_ωB97M-V_kJ_per_mol": 21.2, "note": "By ωB97M-V, with the thermal terms, it lies under a neighbouring minimum, and so is no barrier from that side.", "centre": "Si2", "centre's_charge": 1.82, "centre's_neighbours": [{"atoms": "Si2–N7", "group": "NH(Si), which leaves", "length_ang": 1.728, "bond_order": 0.76, "charge": -1.18, "hydrogen_bonds_accepted": 0}, {"atoms": "Si2–O1", "group": "OH₂", "length_ang": 1.771, "bond_order": 0.52, "charge": -0.76, "hydrogen_bonds_accepted": 0, "angle_from_the_leaving_atom": 119}, {"atoms": "Si2–O3", "group": "O(Si)", "length_ang": 1.747, "bond_order": 0.55, "charge": -1.02, "hydrogen_bonds_accepted": 0, "angle_from_the_leaving_atom": 89}, {"atoms": "Si2–O5", "group": "O(Si)", "length_ang": 1.774, "bond_order": 0.52, "charge": -1.01, "hydrogen_bonds_accepted": 1, "angle_from_the_leaving_atom": 92}, {"atoms": "Si2–O12", "group": "OH", "length_ang": 1.683, "bond_order": 0.7, "charge": -0.89, "hydrogen_bonds_accepted": 0, "angle_from_the_leaving_atom": 125}], "other_changing_bonds": [{"atoms": "O1–H31", "length_ang": 1.198, "bond_order": 0.42}, {"atoms": "O11–H31", "length_ang": 1.218, "bond_order": 0.41}]}, {"point": "intermediate 2", "what": "an adduct", "molecules": "Si₄H₁₂NO₄⁻ + H₃O⁺ + 2 H₂O", "free_energy_at_25_C_kJ_per_mol": {"ωB97M-V": 83.1, "PBE0-D3(BJ)": 76.5, "r²SCAN-D4": 67.8, "LC-ωPBE-D3(BJ)": 81.2, "ωB97M-V in C-PCM": 92.1}, "energy_without_thermal_terms_by_ωB97M-V_kJ_per_mol": 9.5, "centre": "Si2", "centre's_charge": 1.81, "centre's_neighbours": [{"atoms": "Si2–N7", "group": "NH(Si), which leaves", "length_ang": 1.78, "bond_order": 0.66, "charge": -1.14, "hydrogen_bonds_accepted": 1}, {"atoms": "Si2–O1", "group": "OH", "length_ang": 1.703, "bond_order": 0.66, "charge": -0.87, "hydrogen_bonds_accepted": 1, "angle_from_the_leaving_atom": 119}, {"atoms": "Si2–O3", "group": "O(Si)", "length_ang": 1.757, "bond_order": 0.53, "charge": -1.02, "hydrogen_bonds_accepted": 0, "angle_from_the_leaving_atom": 88}, {"atoms": "Si2–O5", "group": "O(Si)", "length_ang": 1.794, "bond_order": 0.51, "charge": -1.01, "hydrogen_bonds_accepted": 1, "angle_from_the_leaving_atom": 90}, {"atoms": "Si2–O12", "group": "OH", "length_ang": 1.684, "bond_order": 0.7, "charge": -0.9, "hydrogen_bonds_accepted": 0, "angle_from_the_leaving_atom": 121}]}, {"point": "saddle 3", "what": "Between the two ends of its descents, H24 moves from O9 to N7.", "unstable_mode_per_cm": "633i", "that_mode_mostly_changes": ["N7–H24", "O9–H24"], "free_energy_at_25_C_kJ_per_mol": {"ωB97M-V": 78.8, "PBE0-D3(BJ)": 71.0, "r²SCAN-D4": 61.9, "LC-ωPBE-D3(BJ)": 75.6, "ωB97M-V in C-PCM": 85.3}, "energy_without_thermal_terms_by_ωB97M-V_kJ_per_mol": 11.8, "note": "By ωB97M-V, with the thermal terms, it lies under a neighbouring minimum, and so is no barrier from that side.", "centre": "Si2", "centre's_charge": 1.82, "centre's_neighbours": [{"atoms": "Si2–N7", "group": "NH(Si), which leaves", "length_ang": 1.806, "bond_order": 0.61, "charge": -1.09, "hydrogen_bonds_accepted": 1}, {"atoms": "Si2–O1", "group": "OH", "length_ang": 1.698, "bond_order": 0.67, "charge": -0.87, "hydrogen_bonds_accepted": 1, "angle_from_the_leaving_atom": 118}, {"atoms": "Si2–O3", "group": "O(Si)", "length_ang": 1.751, "bond_order": 0.54, "charge": -1.02, "hydrogen_bonds_accepted": 0, "angle_from_the_leaving_atom": 88}, {"atoms": "Si2–O5", "group": "O(Si)", "length_ang": 1.783, "bond_order": 0.52, "charge": -1.01, "hydrogen_bonds_accepted": 1, "angle_from_the_leaving_atom": 90}, {"atoms": "Si2–O12", "group": "OH", "length_ang": 1.681, "bond_order": 0.71, "charge": -0.89, "hydrogen_bonds_accepted": 0, "angle_from_the_leaving_atom": 120}], "other_changing_bonds": [{"atoms": "N7–H24", "length_ang": 1.4, "bond_order": 0.34}, {"atoms": "O9–H24", "length_ang": 1.148, "bond_order": 0.5}]}, {"point": "intermediate 3", "what": "an adduct", "molecules": "Si₄H₁₃NO₄ + 3 H₂O", "free_energy_at_25_C_kJ_per_mol": {"ωB97M-V": 22.3, "PBE0-D3(BJ)": 25.9, "r²SCAN-D4": 19.2, "LC-ωPBE-D3(BJ)": 23.9, "ωB97M-V in C-PCM": 27.1}, "energy_without_thermal_terms_by_ωB97M-V_kJ_per_mol": -44.1, "centre": "Si2", "centre's_charge": 1.85, "centre's_neighbours": [{"atoms": "Si2–N7", "group": "NH₂(Si), which leaves", "length_ang": 2.061, "bond_order": 0.37, "charge": -0.93, "hydrogen_bonds_accepted": 0}, {"atoms": "Si2–O1", "group": "OH", "length_ang": 1.683, "bond_order": 0.67, "charge": -0.88, "hydrogen_bonds_accepted": 1, "angle_from_the_leaving_atom": 84}, {"atoms": "Si2–O3", "group": "O(Si)", "length_ang": 1.72, "bond_order": 0.59, "charge": -1.03, "hydrogen_bonds_accepted": 0, "angle_from_the_leaving_atom": 175}, {"atoms": "Si2–O5", "group": "O(Si)", "length_ang": 1.671, "bond_order": 0.65, "charge": -1.02, "hydrogen_bonds_accepted": 0, "angle_from_the_leaving_atom": 83}, {"atoms": "Si2–O10", "group": "OH", "length_ang": 1.651, "bond_order": 0.75, "charge": -0.92, "hydrogen_bonds_accepted": 0, "angle_from_the_leaving_atom": 90}]}, {"point": "saddle 4", "what": "Between the two ends of its descents, Si2–N7 breaks.", "unstable_mode_per_cm": "127i", "that_mode_mostly_changes": ["Si2–N7"], "free_energy_at_25_C_kJ_per_mol": {"ωB97M-V": 22.1, "PBE0-D3(BJ)": 27.7, "r²SCAN-D4": 19.4, "LC-ωPBE-D3(BJ)": 27.9, "ωB97M-V in C-PCM": 24.0}, "energy_without_thermal_terms_by_ωB97M-V_kJ_per_mol": -34.4, "note": "By ωB97M-V, with the thermal terms, it lies under a neighbouring minimum, and so is no barrier from that side.", "centre": "Si2", "centre's_charge": 1.89, "centre's_neighbours": [{"atoms": "Si2–N7", "group": "NH₂(Si), which leaves", "length_ang": 2.505, "bond_order": 0.17, "charge": -0.97, "hydrogen_bonds_accepted": 0}, {"atoms": "Si2–O1", "group": "OH", "length_ang": 1.661, "bond_order": 0.7, "charge": -0.87, "hydrogen_bonds_accepted": 1, "angle_from_the_leaving_atom": 78}, {"atoms": "Si2–O3", "group": "O(Si)", "length_ang": 1.673, "bond_order": 0.65, "charge": -1.03, "hydrogen_bonds_accepted": 0, "angle_from_the_leaving_atom": 176}, {"atoms": "Si2–O5", "group": "O(Si)", "length_ang": 1.643, "bond_order": 0.69, "charge": -1.01, "hydrogen_bonds_accepted": 0, "angle_from_the_leaving_atom": 78}, {"atoms": "Si2–O10", "group": "OH", "length_ang": 1.626, "bond_order": 0.79, "charge": -0.92, "hydrogen_bonds_accepted": 0, "angle_from_the_leaving_atom": 83}]}, {"point": "the products' complex", "molecules": "Si₃H₈O₄ + SiH₅N + 3 H₂O", "free_energy_at_25_C_kJ_per_mol": {"ωB97M-V": -15.0, "PBE0-D3(BJ)": -20.2, "r²SCAN-D4": -24.8, "LC-ωPBE-D3(BJ)": -13.8, "ωB97M-V in C-PCM": -15.2}, "energy_without_thermal_terms_by_ωB97M-V_kJ_per_mol": -67.3, "centre": "Si2", "centre's_charge": 1.93, "centre's_neighbours": [{"atoms": "Si2–N7", "group": "NH₂(Si), which leaves", "length_ang": 3.752, "bond_order": 0, "charge": -0.99, "hydrogen_bonds_accepted": 1}, {"atoms": "Si2–O1", "group": "OH", "length_ang": 1.63, "bond_order": 0.76, "charge": -0.91, "hydrogen_bonds_accepted": 1}, {"atoms": "Si2–O3", "group": "O(Si)", "length_ang": 1.622, "bond_order": 0.73, "charge": -1.02, "hydrogen_bonds_accepted": 0}, {"atoms": "Si2–O5", "group": "O(Si)", "length_ang": 1.633, "bond_order": 0.71, "charge": -1.02, "hydrogen_bonds_accepted": 0}, {"atoms": "Si2–O12", "group": "OH", "length_ang": 1.627, "bond_order": 0.78, "charge": -0.94, "hydrogen_bonds_accepted": 0}]}], "barrier": {"at_25_C_kJ_per_mol": {"ωB97M-V": 83.1, "PBE0-D3(BJ)": 76.5, "r²SCAN-D4": 67.8, "LC-ωPBE-D3(BJ)": 81.2, "ωB97M-V in C-PCM": 92.1}, "range_over_the_methods_kJ_per_mol": 24.3, "that_range_as_percent_of_ωB97M-V's_barrier": 29, "by_ωB97M-V_it_runs": "from the separate reactants to intermediate 2", "its_parts_by_ωB97M-V_kJ_per_mol": {"energy_in_a_vacuum": 13.2, "the_continuum": -3.7, "zero_point_energy": 16.9, "thermal_enthalpy": -7.9, "minus_T_times_entropy": 64.6}, "the_same_rise_by_the_structures'_B3LYP-D4_kJ_per_mol": 89.4}, "rates": [{"celsius": 25, "barrier_by_ωB97M-V_kJ_per_mol": 83.1, "log10_of_the_rate_per_second_in_pure_water": {"ωB97M-V": -1.8, "PBE0-D3(BJ)": -0.6, "r²SCAN-D4": 0.9, "LC-ωPBE-D3(BJ)": -1.4, "ωB97M-V in C-PCM": -3.3}}, {"celsius": 80, "barrier_by_ωB97M-V_kJ_per_mol": 94.5, "log10_of_the_rate_per_second_in_pure_water": {"ωB97M-V": -1.1, "PBE0-D3(BJ)": -0.1, "r²SCAN-D4": 1.1, "LC-ωPBE-D3(BJ)": -0.8, "ωB97M-V in C-PCM": -2.4}}, {"celsius": 160, "barrier_by_ωB97M-V_kJ_per_mol": 111.2, "log10_of_the_rate_per_second_in_pure_water": {"ωB97M-V": -0.5, "PBE0-D3(BJ)": 0.3, "r²SCAN-D4": 1.4, "LC-ωPBE-D3(BJ)": -0.2, "ωB97M-V in C-PCM": -1.5}}], "another_path": {"mechanism": "associative: the centre takes a new group, and the bond breaks afterwards", "points": ["the reactants' complex", {"point": "saddle 5", "what": "Between the two ends of its descents, Si2–O12 forms, H29 moves from O10 to O9 and H30 moves from O12 to O10.", "unstable_mode_per_cm": "692i", "that_mode_mostly_changes": ["O9–H29", "O10–H29"], "free_energy_at_25_C_kJ_per_mol": {"ωB97M-V": 82.9, "PBE0-D3(BJ)": 74.8, "r²SCAN-D4": 65.7, "LC-ωPBE-D3(BJ)": 79.1, "ωB97M-V in C-PCM": 91.1}, "energy_without_thermal_terms_by_ωB97M-V_kJ_per_mol": 17.7, "note": "By ωB97M-V, with the thermal terms, it lies under a neighbouring minimum, and so is no barrier from that side.", "centre": "Si2", "centre's_charge": 1.82, "centre's_neighbours": [{"atoms": "Si2–N7", "group": "NH(Si), which leaves", "length_ang": 1.765, "bond_order": 0.69, "charge": -1.16, "hydrogen_bonds_accepted": 1}, {"atoms": "Si2–O1", "group": "OH", "length_ang": 1.702, "bond_order": 0.66, "charge": -0.87, "hydrogen_bonds_accepted": 1, "angle_from_the_leaving_atom": 121}, {"atoms": "Si2–O3", "group": "O(Si)", "length_ang": 1.761, "bond_order": 0.52, "charge": -1.02, "hydrogen_bonds_accepted": 0, "angle_from_the_leaving_atom": 89}, {"atoms": "Si2–O5", "group": "O(Si)", "length_ang": 1.681, "bond_order": 0.66, "charge": -1.02, "hydrogen_bonds_accepted": 0, "angle_from_the_leaving_atom": 119}, {"atoms": "Si2–O12", "group": "OH", "length_ang": 1.811, "bond_order": 0.51, "charge": -0.87, "hydrogen_bonds_accepted": 1, "angle_from_the_leaving_atom": 92}], "other_changing_bonds": [{"atoms": "O9–H29", "length_ang": 1.223, "bond_order": 0.41}, {"atoms": "O10–H29", "length_ang": 1.201, "bond_order": 0.43}, {"atoms": "O10–H30", "length_ang": 1.045, "bond_order": 0.62}, {"atoms": "O12–H30", "length_ang": 1.495, "bond_order": 0.21}]}, "intermediate 2", "saddle 3", "intermediate 3", "saddle 4", "the products' complex"], "barrier_at_25_C_kJ_per_mol": {"ωB97M-V": 83.1, "PBE0-D3(BJ)": 76.5, "r²SCAN-D4": 67.8, "LC-ωPBE-D3(BJ)": 81.2, "ωB97M-V in C-PCM": 92.1}}, "net_reaction": {"about": "That bond's reaction with the neutral reagent, between separate molecules in the continuum with no explicit water, each at 1 mol/L but for water, which is pure. Against eight measured equilibria, ωB97M-V's net reactions are 28 kJ/mol (109%) too favourable for the four in which HF replaces a borate's OH, and 6 (47%) off on average for the rest.", "smiles": "O + O[Si](N[SiH3])(O[SiH3])O[SiH3] >> N[SiH3] + O[Si](O)(O[SiH3])O[SiH3]", "free_energy_at_25_C_kJ_per_mol": {"ωB97M-V": -36.1, "PBE0-D3(BJ)": -32.4, "r²SCAN-D4": -39.0, "LC-ωPBE-D3(BJ)": -30.1, "CCSD(T)": -35.6, "ωB97M-V in C-PCM": -40.8}, "energy_without_thermal_terms_by_ωB97M-V_kJ_per_mol": -17.5}, "other_saddles_or_held_points": {"about": "These are the structures' own B3LYP-D4 energies, with no thermal terms, above the reactants' complex. None is on the paths above.", "list": [{"between": ["an adduct", "an adduct"], "is_a_saddle": true, "energy_kJ_per_mol": 75.5, "changing_bonds_ang": ["O–H 1.17", "O–H 1.26"]}, {"between": ["the reactants' complex", "intermediate 3"], "is_a_saddle": true, "energy_kJ_per_mol": 76.4, "changing_bonds_ang": ["N–H 1.67", "O–H 1.24", "O–H 1.02", "O–H 1.18", "O–H 1.03", "O–H 1.56"]}, {"between": ["intermediate 3", "an adduct"], "is_a_saddle": true, "energy_kJ_per_mol": 78.4, "changing_bonds_ang": ["O–H 1.28", "O–H 1.10", "O–H 1.37", "O–H 1.16"]}]}, "starts_in_the_search": 9865, "series": ["Si(OH)–NHSiH₃, with NHSiH₃ or OSiH₃ on the centre, in which what changes is the number of OSiH₃ groups on the centre", "Si(OSiH₃)₂(OH)–NHSiH₃ with each etchant"], "structures_ang": {"the separate cluster": ["O -2.642 -0.299 -0.688", "Si -1.043 -0.126 -0.378", "N -0.275 1.007 -1.388", "Si 0.816 2.270 -0.908", "O -0.769 0.400 1.140", "Si -0.181 0.034 2.635", "O -0.471 -1.644 -0.534", "Si 0.899 -2.505 -0.849", "H -3.190 0.500 -0.712", "H -0.459 0.936 -2.390", "H 0.129 3.364 -0.174", "H 1.883 1.741 -0.023", "H 1.424 2.828 -2.140", "H 0.655 1.166 3.096", "H 0.636 -1.202 2.563", "H -1.313 -0.168 3.570", "H 1.018 -2.733 -2.309", "H 0.794 -3.804 -0.147", "H 2.089 -1.764 -0.366"], "the reactants' complex": ["O -0.235 -1.619 -0.777", "Si 0.259 -0.811 0.557", "O -0.357 -1.473 1.913", "Si 0.010 -2.092 3.396", "O 1.882 -0.996 0.564", "Si 3.273 -0.122 0.695", "N -0.216 0.822 0.559", "Si -1.146 1.670 1.745", "O 0.339 1.805 -2.265", "O -2.385 1.573 -2.126", "O 1.180 -0.700 -2.996", "O -2.699 -1.070 -1.573", "H -3.338 -1.143 -0.848", "H 0.188 -3.560 3.293", "H -1.114 -1.788 4.310", "H 1.258 -1.476 3.908", "H 4.406 -1.074 0.652", "H 3.292 0.623 1.977", "H 3.379 0.837 -0.431", "H -0.021 1.338 -0.306", "H -0.598 1.437 3.106", "H -1.083 3.118 1.429", "H -2.575 1.258 1.771", "H 0.741 2.512 -2.792", "H -1.182 -1.461 -1.066", "H 0.722 0.958 -2.606", "H -1.411 1.702 -2.243", "H 2.125 -0.865 -2.856", "H -2.781 1.839 -2.969", "H -2.644 -0.099 -1.776", "H 0.730 -1.147 -2.244"], "saddle 1": ["O 0.230 -1.296 -0.863", "Si 0.154 -0.136 0.313", "O 1.784 -0.138 0.728", "Si 3.205 -0.798 0.257", "O -0.502 -0.620 1.744", "Si 0.146 -0.993 3.213", "N 0.054 1.535 -0.110", "Si 1.293 2.687 0.309", "O 0.072 1.490 -3.034", "O -2.337 0.168 -2.934", "O -3.222 -2.340 0.775", "O -2.051 -0.063 -0.231", "H -2.507 -0.879 0.086", "H 4.282 -0.191 1.074", "H 3.474 -0.524 -1.178", "H 3.207 -2.267 0.470", "H 1.106 -2.118 3.105", "H -0.977 -1.395 4.092", "H 0.833 0.180 3.804", "H -0.886 1.925 -0.176", "H 0.764 4.026 -0.055", "H 1.635 2.700 1.754", "H 2.535 2.445 -0.463", "H 0.794 0.925 -3.349", "H -0.590 -1.526 -1.320", "H -1.492 0.659 -3.089", "H -3.038 0.756 -3.254", "H -3.279 -3.066 0.134", "H 0.166 1.496 -2.053", "H -2.252 0.017 -1.198", "H -2.602 -2.660 1.450"], "intermediate 1": ["O 0.267 -1.316 -0.859", "Si 0.037 -0.129 0.291", "O 1.689 -0.083 0.745", "Si 3.095 -0.774 0.291", "O -0.540 -0.625 1.767", "Si 0.213 -0.974 3.187", "N 0.008 1.554 -0.143", "Si 1.274 2.663 0.303", "O 0.096 1.458 -3.056", "O -2.322 0.189 -2.833", "O -3.220 -2.295 0.700", "O -1.923 -0.122 -0.212", "H -2.413 -0.929 0.103", "H 4.181 -0.193 1.121", "H 3.404 -0.510 -1.139", "H 3.078 -2.245 0.502", "H 1.200 -2.070 3.032", "H -0.841 -1.414 4.133", "H 0.894 0.218 3.749", "H -0.911 1.983 -0.246", "H 0.784 4.018 -0.066", "H 1.593 2.677 1.752", "H 2.525 2.410 -0.453", "H 0.805 0.867 -3.355", "H -0.509 -1.614 -1.351", "H -1.479 0.663 -3.049", "H -3.032 0.802 -3.078", "H -3.323 -2.988 0.028", "H 0.184 1.482 -2.074", "H -2.141 0.000 -1.181", "H -2.674 -2.703 1.390"], "saddle 2": ["O 0.180 -1.465 -0.430", "Si -0.225 -0.383 0.913", "O 1.480 -0.316 1.286", "Si 2.835 -1.168 1.548", "O -1.917 -0.533 0.399", "Si -3.274 -0.985 1.195", "N -0.214 1.322 0.631", "Si 1.185 2.328 0.693", "O 0.134 1.216 -3.129", "O -2.270 0.593 -2.057", "O 1.640 -0.655 -2.171", "O -0.626 -1.128 2.368", "H 0.104 -1.205 2.997", "H 3.903 -0.250 2.023", "H 3.317 -1.840 0.310", "H 2.626 -2.219 2.584", "H -3.258 -2.418 1.587", "H -4.415 -0.781 0.263", "H -3.522 -0.165 2.409", "H -1.087 1.760 0.349", "H 0.728 3.699 0.323", "H 1.811 2.434 2.036", "H 2.252 1.960 -0.275", "H -0.757 1.016 -2.731", "H -0.611 -1.788 -0.894", "H 0.367 2.101 -2.808", "H -2.743 -0.050 -2.606", "H 2.464 -0.282 -1.815", "H 1.111 0.124 -2.566", "H -2.168 0.157 -1.173", "H 0.949 -1.079 -1.263"], "intermediate 2": ["O 0.358 -1.352 -0.819", "Si -0.171 -0.645 0.638", "O 1.489 -0.584 1.211", "Si 2.951 -1.208 0.887", "O -1.857 -0.667 0.027", "Si -3.226 -1.288 0.675", "N -0.226 1.129 0.772", "Si 0.926 1.981 1.776", "O 0.008 1.958 -1.756", "O -2.220 0.795 -2.224", "O 1.701 0.224 -2.581", "O -0.652 -1.627 1.919", "H 0.072 -1.826 2.530", "H 3.881 -0.838 1.987", "H 3.522 -0.684 -0.384", "H 2.919 -2.694 0.791", "H -3.192 -2.770 0.787", "H -4.344 -0.931 -0.240", "H -3.537 -0.720 2.013", "H -1.177 1.499 0.841", "H 0.375 3.357 1.933", "H 1.097 1.428 3.141", "H 2.247 2.114 1.120", "H -0.010 1.694 -0.748", "H -0.382 -1.616 -1.385", "H 0.744 1.366 -2.161", "H -2.226 0.202 -2.991", "H 2.616 0.381 -2.299", "H -0.883 1.567 -2.091", "H -2.142 0.203 -1.427", "H 1.340 -0.447 -1.945"], "saddle 3": ["O 0.334 -1.384 -0.904", "Si -0.140 -0.699 0.576", "O 1.534 -0.638 1.088", "Si 2.982 -1.295 0.758", "O -1.838 -0.685 0.031", "Si -3.197 -1.309 0.699", "N -0.175 1.101 0.713", "Si 1.004 1.902 1.758", "O 0.034 1.986 -1.663", "O -2.225 0.797 -2.236", "O 1.692 0.221 -2.661", "O -0.587 -1.656 1.883", "H 0.152 -1.868 2.471", "H 3.929 -0.924 1.843", "H 3.545 -0.800 -0.527", "H 2.917 -2.781 0.686", "H -3.166 -2.792 0.787", "H -4.329 -0.929 -0.187", "H -3.473 -0.759 2.051", "H -1.126 1.446 0.872", "H 0.466 3.274 1.967", "H 1.149 1.275 3.090", "H 2.314 2.035 1.086", "H -0.006 1.607 -0.581", "H -0.424 -1.628 -1.456", "H 0.738 1.420 -2.118", "H -3.033 1.323 -2.136", "H 2.623 0.321 -2.404", "H -0.851 1.657 -2.025", "H -2.166 0.242 -1.415", "H 1.325 -0.460 -2.044"], "intermediate 3": ["O 1.086 0.880 -0.767", "Si 0.459 0.188 0.632", "O 1.273 1.276 1.687", "Si 0.828 2.347 2.833", "O 1.209 -1.169 1.256", "Si 2.369 -1.366 2.409", "N -0.362 -1.177 -0.677", "Si 0.806 -2.364 -1.351", "O -2.723 0.281 -2.791", "O -1.053 0.604 1.147", "O -3.313 -0.167 -0.163", "O -0.233 1.348 -3.124", "H -1.087 -1.687 -0.159", "H 0.052 1.708 3.929", "H 0.011 3.456 2.272", "H 2.062 2.931 3.419", "H 2.623 -2.824 2.505", "H 1.920 -0.872 3.733", "H 3.633 -0.686 2.033", "H -0.872 -0.690 -1.422", "H 2.138 -1.748 -1.479", "H 0.827 -3.542 -0.463", "H 0.314 -2.758 -2.693", "H -2.737 -0.521 -3.335", "H 1.656 1.640 -0.575", "H -1.830 0.683 -2.943", "H -1.864 0.289 0.679", "H -4.056 0.407 0.073", "H -3.142 0.007 -1.124", "H 0.261 1.220 -2.278", "H -0.255 2.307 -3.263"], "saddle 4": ["O 1.062 0.926 -0.701", "Si 0.509 0.365 0.762", "O 1.232 1.470 1.788", "Si 0.811 2.494 2.996", "O 1.212 -1.023 1.289", "Si 2.402 -1.411 2.362", "N -0.426 -1.336 -0.823", "Si 0.818 -2.457 -1.347", "O -2.847 0.470 -2.826", "O -1.056 0.604 1.133", "O -3.247 -0.177 -0.210", "O -0.230 1.192 -3.118", "H -1.164 -1.796 -0.287", "H 0.094 1.776 4.080", "H -0.058 3.588 2.493", "H 2.056 3.083 3.548", "H 2.547 -2.884 2.338", "H 2.041 -0.971 3.731", "H 3.686 -0.781 1.968", "H -0.889 -0.834 -1.584", "H 2.102 -1.750 -1.541", "H 0.958 -3.515 -0.323", "H 0.457 -3.099 -2.640", "H -2.973 -0.292 -3.411", "H 1.640 1.700 -0.613", "H -1.904 0.745 -2.960", "H -1.820 0.257 0.603", "H -3.992 0.357 0.103", "H -3.139 0.060 -1.167", "H 0.232 1.123 -2.249", "H -0.115 2.114 -3.394"], "the products' complex": ["O 0.326 -0.192 -1.362", "Si -0.845 0.780 -0.779", "O -1.646 1.430 -2.030", "Si -2.935 1.409 -3.051", "O -1.854 -0.131 0.126", "Si -2.934 -0.136 1.371", "N 1.364 -2.068 0.265", "Si 0.328 -2.587 1.574", "O 1.399 1.386 2.070", "O 2.844 0.874 -1.795", "O 3.455 0.152 0.774", "O -0.259 2.030 0.082", "H 0.679 -0.930 -0.753", "H -3.361 2.806 -3.295", "H -4.050 0.642 -2.444", "H -2.538 0.778 -4.332", "H -2.375 0.595 2.533", "H -3.198 -1.544 1.742", "H -4.196 0.514 0.940", "H 2.200 -1.546 0.555", "H -0.875 -3.216 0.983", "H 0.971 -3.565 2.493", "H -0.045 -1.386 2.356", "H 0.967 0.719 2.626", "H 1.666 -2.817 -0.362", "H 1.911 0.561 -1.739", "H 2.781 1.835 -1.909", "H 4.352 0.417 1.028", "H 3.340 0.457 -0.161", "H 0.361 1.812 0.835", "H 2.171 0.920 1.657"], "saddle 5": ["O -0.143 -1.328 -1.073", "Si -0.546 -0.567 0.394", "O 1.142 -0.646 0.889", "Si 2.559 -1.234 0.355", "O -1.039 -1.494 1.708", "Si -0.190 -2.118 2.970", "N -0.477 1.189 0.562", "Si 0.810 2.001 1.406", "O -0.540 1.997 -2.138", "O -2.700 0.920 -2.247", "O 1.051 0.103 -3.086", "O -2.255 -0.503 -0.200", "H -2.911 -0.413 0.506", "H 3.587 -1.000 1.404", "H 3.016 -0.559 -0.890", "H 2.504 -2.696 0.084", "H 0.849 -3.085 2.534", "H -1.170 -2.849 3.814", "H 0.444 -1.067 3.803", "H -1.383 1.654 0.626", "H 0.373 3.420 1.542", "H 1.086 1.504 2.777", "H 2.077 2.010 0.636", "H -0.381 1.813 -1.167", "H -0.923 -1.587 -1.585", "H 0.106 1.385 -2.604", "H -3.419 1.554 -2.089", "H 1.993 0.249 -2.907", "H -1.653 1.508 -2.275", "H -2.609 0.331 -1.389", "H 0.741 -0.491 -2.359"]}, "run_times": ["search by a learned potential (OrbMol-v2) plus a model of solvation (31 atoms): 690 s on 32 vCPUs (AMD EPYC).", "convergence of saddles, with the descents to their ends, by B3LYP-D4 in C-PCM water, in PySCF, 8 runs (31 atoms): 370 to 806 s each on 16 vCPUs (AMD EPYC, Intel Xeon).", "relaxation of the lowest candidates by B3LYP-D4 in C-PCM water, in PySCF, 6 runs (31 atoms): 245 to 721 s each on 16 vCPUs (AMD EPYC, Intel Xeon).", "vibrations by B3LYP-D4 in C-PCM water, in PySCF, 10 runs (31 atoms): 674 to 1,371 s each on 32 vCPUs (AMD EPYC, Intel Xeon).", "def2-TZVPD single points in PySCF, in four functionals in SMD water, and in ωB97M-V also in C-PCM and a vacuum, 11 runs (31 atoms): 571 to 1,080 s each on 8 vCPUs (AMD EPYC, Intel Xeon).", "search by a learned potential (OrbMol-v2) plus a model of solvation, 3 runs (12 to 19 atoms): 133 to 287 s each on 16 vCPUs (AMD EPYC, Intel Xeon).", "relaxation of the lowest candidates by B3LYP-D4 in C-PCM water, in PySCF (19 atoms): 233 s on 8 vCPUs (Intel Xeon).", "vibrations by B3LYP-D4 in C-PCM water, in PySCF, 2 runs (15 to 19 atoms): 145 to 247 s each on 16 vCPUs (AMD EPYC).", "relaxation of the lowest candidates by B3LYP-D4 in C-PCM water, in PySCF, 4 runs (3 to 15 atoms): 17 to 315 s each on 4 vCPUs (AMD EPYC, Intel Xeon).", "vibrations by B3LYP-D4 in C-PCM water, in PySCF, 3 runs (3 to 12 atoms): 7 to 235 s each on 4 vCPUs (AMD EPYC, Intel Xeon).", "search by a learned potential (OrbMol-v2) plus a model of solvation, 2 runs (3 to 7 atoms): 10 to 22 s each on 4 vCPUs (AMD EPYC).", "def2-TZVPD single points in PySCF, in four functionals in SMD water, and in ωB97M-V also in C-PCM and a vacuum, 5 runs (3 to 19 atoms): 18 to 361 s each on 4 vCPUs (AMD EPYC)."]}